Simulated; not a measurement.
{"formula": "Na2SrCeCl8", "space_group": "P2/m", "property": "refractive index and optical absorption", "method": {"name": "r²SCAN+rVV10 by independent particles, moved to HSE06's gap, without excitons, local fields, phonons or spin–orbit coupling", "program": "dft", "known_error": "In our tests on 54 crystals with direct gaps over 1.2 eV, it missed the refractive index measured below the gap by 3% on average, while Abbe numbers were about a quarter too high, and absorption near the edge was often only half the measured."}, "notes": ["The onsets share the error of HSE06's gap. In our three tests on gaps that end in an empty f level, HSE06 without spin–orbit coupling lay 0 to 1.1 eV above the measured optical gap."], "caution": "Some of these results are doubtful; see the notes after them.", "values": {"refractive_index_at_long_wavelengths": 1.75, "electronic_permittivity": 3.05, "refractive_index_at_589_nm": 1.85, "refractive_index_at_589_nm_by_polarisation": {"at 40° from a": 1.82, "at 41° from c": 1.85, "along b": 1.87}, "birefringence_at_long_wavelengths": 0.045, "birefringence_at_589_nm": 0.046, "abbe_number": null, "onset_of_direct_absorption_at_1_per_μm_eV": 2.3, "onset_above_band_gap_eV": 0.23, "onset_of_direct_absorption_at_10_per_μm_eV": 3.33, "direct_absorption_at_589_nm_per_μm": 0.026, "efficiency_of_an_ideal_solar_cell_0.5_μm_thick_by_direct_absorption_percent": 13.5}, "structure": {"cell": {"a": 6.252, "b": 8.554, "c": 6.438, "beta": 91.27}, "sites": [["Na", "2i", 0, 0.2383, 0], ["Sr", "1g", 0.5, 0, 0.5], ["Ce", "1h", 0.5, 0.5, 0.5], ["Cl", "2m", 0.233, 0, 0.1526], ["Cl", "2n", 0.247, 0.5, 0.1708], ["Cl", "4o", 0.2637, 0.2744, 0.6553]], "relaxed_in": "r²SCAN+rVV10", "starting_structure": "a calculated one from the Alexandria database"}, "ground_state": {"method": "r²SCAN+rVV10", "program": "dft", "energy_above_hull_meV_per_atom": 61, "magnetic_order": "none"}, "notes_on_the_results": {"notes": ["Every transition is moved up by 1.31 eV, which makes the least direct gap 2.08 eV, as in HSE06. That is also its band gap.", "The transition across r²SCAN+rVV10's least direct gap, at Γ, is forbidden or nearly so: its Kane energy 2|p|²/m is under 0.01 eV. No transition at that point up to 3.0 eV higher has a mean Kane energy of 1 eV.", "Some polarisation reaches 1 per μm at 2.28 eV, and at 2.51 eV all of them do, a spread of 0.23 eV. The first polarisation lies along b and the last at 24° from c, 90° apart. In between, the strongest absorption falls back to 1.0 per μm, at 2.42 eV.", "Up to 9 eV, the mean ε₂, smoothed by 0.1 eV, has peaks of 1.5 at 3.6 eV, 2.0 at 5.5 eV and 3.0 at 7.7 eV.", "Light of 589 nm lies above the direct gap, so the index there is the real part of a complex one, which we haven't tested and which can change fast with the wavelength. The mean index rises by 0.1077 from 656 to 486 nm, for an Abbe number of 7.9, which doesn't count, since the crystal absorbs at or near those wavelengths.", "Sunlight (AM1.5G) offers 12.9 mA/cm² above the band gap of 2.08 eV, of which a film 500 nm thick on a mirror, with no reflection at its front, absorbs 8.3. With only the radiative loss of a perfect absorber with that gap, a film's efficiency would be 13.5%. That is as uncertain as the absorption near the edge.", "The shift exceeds the gap that it corrects, so the strength of the absorption near the edge is uncertain. r²SCAN+rVV10 misplaces the f levels of Ce, so the transitions from or to them are unreliable.", "Spin–orbit coupling, which is left out, narrows the band gap by 0.09 eV, and may move the onsets by as much.", "The remaining notes are on the crystal's structure and ground state.", "At its size, the gap in r²SCAN+rVV10 is typically 20 to 40% too narrow, by our tests, and can be under half the real one."]}, "run_times": {"this_property": ["HSE06 single point with band energies (12 atoms, 54 k-points, bands at 8 k-points): 7.4 min on 16 vCPUs (Intel Xeon).", "r²SCAN+rVV10 single point with independent-particle optics (12 atoms, 96 k-points, 48-point k-mesh for the optics, 127 bands, k·p interpolation between the k-points): 47 s on 16 vCPUs (Intel Xeon).", "r²SCAN+rVV10 single point with independent-particle optics (12 atoms, 96 k-points, 1 k-point for the optics, 37 empty bands): 33 s on 16 vCPUs (Intel Xeon).", "Together these used 2.3 vCPU-hours."]}}